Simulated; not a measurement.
{"formula": "Sr(BH4)2", "space_group": "Pbcn", "property": "electronic permittivity and Born charges", "method": {"name": "HSE06 perturbation theory, with the ions held, on the structure from r²SCAN", "program": "dft", "known_error": "In our tests of HSE06 on 19 crystals without moments, the electronic permittivity was typically 2% from the measured one, and at worst 35% too low."}, "notes": ["The indices and the reflectance, at normal incidence, hold well below the gap and above the vibrations, and the polarisability is by Clausius and Mossotti's relation. A single permittivity is a mean over directions, and the single index and the reflectance follow from the mean electronic permittivity. The principal indices are listed lowest first, and the birefringence is their spread.", "Tensors have x along a and y in the plane of a and b, and a Born tensor is that of the atom at its site's listed position, with a row for each direction of the field. An element's sites are numbered in the structure's order.", "The structure's stability wasn't tested in HSE06.", "The remaining notes are on the crystal's structure and ground state.", "The gap in r²SCAN is typically 20 to 30% too narrow, by our tests."], "values": {"electronic_permittivity": 2.56, "refractive_index": 1.6, "principal_refractive_indices": [1.581, 1.598, 1.622], "birefringence": 0.041, "reflectance_below_the_gap": 0.053, "electronic_polarisability_Å3_per_formula_unit": 9.11, "electronic_permittivity_tensor": [[2.5, 0, 0], [0, 2.55, 0], [0, 0, 2.63]], "born_charges_e": [{"site": "Sr", "mean": 2.37, "tensor": [[2.2, 0, -0.02], [0, 2.31, 0], [0, 0, 2.59]]}, {"site": "B", "mean": 0.11, "tensor": [[0.1, 0.02, -0.04], [-0.02, 0.07, 0.05], [-0.11, 0.08, 0.16]]}, {"site": "H1", "mean": -0.35, "tensor": [[-0.53, -0.2, -0.02], [-0.23, -0.24, 0.04], [-0.03, 0.04, -0.27]]}, {"site": "H2", "mean": -0.32, "tensor": [[-0.27, -0.06, 0.17], [-0.06, -0.24, -0.06], [0.18, -0.08, -0.45]]}, {"site": "H3", "mean": -0.31, "tensor": [[-0.21, -0.02, -0.01], [0.02, -0.2, 0.12], [-0.07, 0.14, -0.52]]}, {"site": "H4", "mean": -0.32, "tensor": [[-0.2, -0.18, -0.07], [-0.1, -0.54, -0.03], [-0.06, -0.04, -0.22]]}]}, "structure": {"cell": {"a": 6.759, "b": 8.523, "c": 7.744}, "sites": [["Sr", "4c", 0, 0.1335, 0.25], ["B", "8d", 0.2105, 0.1529, 0.5765], ["H", "8d", 0.0358, 0.1166, 0.5823], ["H", "8d", 0.2068, 0.3934, 0.2072], ["H", "8d", 0.2079, 0.4044, 0.9513], ["H", "8d", 0.2095, 0.2956, 0.5654]], "relaxed_in": "r²SCAN", "starting_structure": "a calculated one from the Materials Cloud three-dimensional crystals database, as copied in the data set Massive Atomic Diversity"}, "ground_state": {"method": "r²SCAN", "program": "dft", "energy_above_hull_meV_per_atom": 0, "magnetic_order": "none"}, "run_times": {"this_property": ["HSE06 single point (44 atoms, 8 k-points): 17 s on 16 vCPUs (Intel Xeon).", "HSE06 DFPT permittivity and Born charges with their ground state (44 atoms, 8 k-points, further k-points of its own for the field's response): 48 s on 16 vCPUs (AMD EPYC).", "Together these used 17 vCPU-minutes."]}}